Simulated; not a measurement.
{"fragment": "Pt(CH3)2(CO)2", "formula": "PtC4H6O2", "face": "Pt(111)", "about": "Part of a network of reactions for the thermal atomic layer deposition of Pt on itself. The slab was cut from the crystal at rev-vdW-DF2's lattice (a = 3.954 Å), and is 6.8 Å thick, with its lowest 50% of atoms held. In rev-vdW-DF2's tests of this slab with Cl, CO and an adatom, a finer k-mesh than the energies' moved an energy of adsorption by up to 0.02 eV (1.5%), a wider cell (where the site was the same) by 0.03 eV (1.7%), and more held layers by 0.04 eV (2.7%), where the percentages are of those energies' mean size.", "method": "Plane-wave PAW DFT. rev-vdW-DF2 made the structures and vibrations, from starts that learned potentials proposed, and r²SCAN+rVV10, optB88-vdW and RPBE are single points on those structures. optB88-vdW is close kin to rev-vdW-DF2, so their agreement shows little, and RPBE has no dispersion, so it binds large fragments too weakly. A star marks what is adsorbed. Each fragment is alone in its cell on a clean face, where a film that grows is crowded and rough. Energies are electronic, with no zero-point energy unless they say so. The slab is Pt76, with its lowest 38 atoms held, in a cell of 1.29 nm² by 25 Å, with a dipole correction. Its k-mesh is 2×2 shifted for structures and 3×3 shifted for energies, which are extrapolated from a Gaussian smearing of 0.2 eV. Each energy had a search for lower electronic states. rev-vdW-DF2's also tested for a magnet, and the other methods have spin only where it found one. Free molecules and solids were relaxed in rev-vdW-DF2 too, in cells and meshes of their own, and each method has one cutoff for them and the slab. Atoms count as bonded within 1.22 times the sum of their covalent radii plus 0.1 Å, and hollows of different stacking aren't told apart. Wavenumbers are with the slab held still, so by the reduced mass the stretch of a bond to one of its atoms is too low, by up to about half where that atom is much the lighter.", "search": "The learned potential PET-MAD relaxed 112 starts, which were made by bringing the free molecule down onto the face, and as that could put its centre on the slab, 72 more that were docked. It then tried 96 changes to the lowest. Another learned potential relaxed 144 more starts. DFT relaxed 2 of the proposed structures.", "known_errors": ["Against 9 binding energies of H, O and small molecules on Ru, Rh and Ir, derived from measurements, the mean absolute error was 0.33 eV (29% of the mean size) in rev-vdW-DF2, 0.49 (43%) in r²SCAN+rVV10, 0.33 (29%) in optB88-vdW and 0.29 (25%) in RPBE. In rev-vdW-DF2, all of them were too strong. RPBE's error is mostly that of NH₃ and two alkanes, which it binds too weakly or not at all. In rev-vdW-DF2, 7 differences between them of over 0.2 eV (0.61 on average) were 25% off, and 100% had the right sign. So rev-vdW-DF2 missed our pass mark (0.2 eV and 25%, with differences under 50% off and 85% right in sign). Trends between faces are barely tested. No measured case had a halogen, a precursor or a large ligand, or was on Mo or a compound.", "In all 26 whole reactions that were checked against tabulated enthalpies (of metal halides, carbonyls and RuO₄), all four methods put the way from the gaseous precursor to the film too far uphill, by a mean 1.6 to 1.9 eV a molecule (47% to 57% of the mean size). Their spread doesn't show this error, and how it's shared among the steps is unknown.", "A random 75 early fragments were searched again, about three times as hard and from another seed. In rev-vdW-DF2 that found a state over 0.1 eV lower (3% of a mean formation energy) in 6 of them, by at most 0.8 eV. The larger ones among them had had about 50 to 65 starts on PET-MAD, where later ones have 112."], "first_starts_that_became_something_else_on_PET-MAD": {"Pt(CH3)2(CO)* + CO*": 1, "Pt(CH3)(CO)* + CH3* + CO*": 1}, "adsorption_energy_eV": {"reaction": "Pt(CH3)2(CO)2(g) → Pt(CH3)2(CO)2*", "rev-vdW-DF2": -2.74, "r²SCAN+rVV10": -3.23, "optB88-vdW": -2.74, "RPBE": -1.11, "range": "2.12 eV, 86% of their mean size (0.49 eV without RPBE)", "signs": "agree"}, "formation_energy_eV": {"reaction": "Pt(solid) + 4 CH4(g) + 2 H2O(g) → Pt(CH3)2(CO)2* + 7 H2(g)", "rev-vdW-DF2": 3.54, "r²SCAN+rVV10": 3.77, "optB88-vdW": 3.33, "RPBE": 5.03, "range": "1.70 eV, 43% of their mean size (0.44 eV without RPBE)", "signs": "agree"}, "desorption": {"about": "Whole, by detailed balance with an ideal gas, assuming that every collision sticks with no barrier, on 15 sites a nm². It may react sooner. The adsorbate's atoms vibrate harmonically on a rigid slab, with imaginary modes and those under 50 cm⁻¹ raised to that, which understates the entropy of what is loosely bound.", "°C": [200, 300, 400], "rev-vdW-DF2_zero_point_change_on_adsorbing_eV": 0.02, "free_energy_of_adsorption_at_10_Pa_eV": {"rev-vdW-DF2": [-1.31, -1.02, -0.73], "r²SCAN+rVV10": [-1.8, -1.51, -1.22], "optB88-vdW": [-1.31, -1.02, -0.74], "RPBE": [0.33, 0.61, 0.9]}, "log10_rate_constant_per_s": {"rev-vdW-DF2": [-10.2, -5.3, -1.9], "r²SCAN+rVV10": [-15.4, -9.6, -5.5], "optB88-vdW": [-10.3, -5.3, -1.9], "RPBE": [7.2, 9.0, 10.3], "range": [22.6, 18.6, 15.8], "range_without_RPBE": [5.2, 4.3, 3.6]}}, "in_rev-vdW-DF2": {"bonded": "Pt to 4 Pt; C to 1 Pt (×2)", "bonds_to_the_slab_Å": {"Pt1–Pt(s)": [2.68, 2.68, 3.04, 3.05], "C10–Pt(s)": [2.0], "C12–Pt(s)": [2.01]}, "own_bonds_Å": {"Pt1–C2": 2.11, "Pt1–C6": 2.11, "Pt1–C10": 2.1, "C10–O11": 1.17, "Pt1–C12": 2.1, "C12–O13": 1.17}, "bader_charge_e": 0.08, "bader_charges_e": {"Pt1": 0.38, "C2": -0.09, "C6": -0.09, "C10": 0.91, "O11": -1.06, "C12": 0.91, "O13": -1.06}, "work_function_eV": {"clean": 5.95, "with_it": 5.74}, "d_band_centre_of_the_bonded_atoms_when_clean_eV": -2.18, "largest_move_of_a_slab_atom_Å": 0.26, "wavenumbers_cm-1": "39 42 53 58 66 87 109 113 179 189 196 236 237 304 353 426 457 465 475 497 515 777 801 848 851 1177 1205 1393 1402 1413 1421 1820 1850 2949 2954 3053 3056 3081 3084", "poses_and_their_eV_above_it_on_the_structures_mesh": [["Pt to 4 Pt; C to 1 Pt (×2)", 0.0], ["Pt to 3 Pt; C to 1 Pt (×2)", 0.12]], "structure_Å": "Pt1 0.00 0.00 2.14; C2 -1.15 -0.83 3.71; H3 -1.97 -1.35 3.20; H4 -1.53 -0.03 4.35; H5 -0.53 -1.53 4.28; C6 1.14 0.82 3.72; H7 0.53 1.53 4.28; H8 1.98 1.33 3.21; H9 1.51 0.02 4.36; C10 -1.24 1.69 2.24; O11 -1.69 2.30 3.14; C12 1.25 -1.69 2.24; O13 1.69 -2.30 3.14; Pt(s) -1.22 -0.91 -0.06; Pt(s) -1.42 1.91 0.25; Pt(s) 1.42 -1.92 0.25; Pt(s) 1.22 0.91 -0.06"}, "run_times": ["a search for a fragment's poses with the learned potential PET-MAD (89 atoms): 1,714 s on 16 vCPUs (AMD EPYC).", "relaxations with a learned potential, and not DFT (89 atoms): 34 s on one shared H100.", "rev-vdW-DF2 relaxation of a slab, 3 runs (76 to 89 atoms): 85 to 499 s each on 16 vCPUs (AMD EPYC, Intel Xeon).", "rev-vdW-DF2 single point on a slab, with a search for lower electronic states, 3 runs (76 to 89 atoms): 26 to 482 s each on 16 vCPUs (AMD EPYC).", "r²SCAN+rVV10 single point on a slab, with a search for lower electronic states, 2 runs (76 to 89 atoms): 201 to 349 s each on 16 vCPUs (AMD EPYC).", "optB88-vdW single point on a slab, with a search for lower electronic states, 2 runs (76 to 89 atoms): 106 to 107 s each on 16 vCPUs (AMD EPYC).", "RPBE single point on a slab, with a search for lower electronic states, 2 runs (76 to 89 atoms): 88 to 106 s each on 16 vCPUs (AMD EPYC, Intel Xeon).", "rev-vdW-DF2 force constants of an adsorbate by finite differences in the DFT code, 3 runs (89 atoms): 510 to 597 s each on 16 vCPUs (AMD EPYC)."]}